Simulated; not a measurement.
{"formula": "Cs2Li2CdF6", "space_group": "C2/m", "property": "relaxed structure and formation energy", "method": {"name": "r²SCAN", "program": "dft", "known_error": "On oxides and halides in our tests, it missed measured formation enthalpies by 0.07 eV per atom and volumes by 1% on average. Its competing phases and elements may have used any of our builds. Put on one zero, their energies agreed within 0.13 meV per atom in nine of ten, but about one magnetic run in fifty ended in another state."}, "notes": ["A learned potential took the relaxation's first steps, and DFT finished it. No distortion of lower symmetry was looked for, except any that an order of spins or orbitals brings, so the crystal may be unstable against one.", "The hull is built from a list of measured and predicted phases of these elements, in the same method. Most of those were relaxed by a learned potential and then loosely by DFT, which in a few left the potential's cell as it was.", "A label such as F1 counts that element's sites, in the structure's order.", "The formation energy is relative to bcc Cs, bcc Li, hcp Cd and F₂ molecules.", "Our list of phases has no other structure of this formula, so none was compared.", "The gap of a halide in r²SCAN is typically 25 to 35% too narrow, by our tests."], "structure": {"cell": {"a": 10.686, "b": 6.147, "c": 6.677, "beta": 119.69}, "sites": [["Cs", "4i", 0.2225, 0, 0.6732], ["Li", "4i", 0.4162, 0, 0.2426], ["Cd", "2a", 0, 0, 0], ["F", "4i", 0.241, 0, 0.2078], ["F", "8j", 0.0004, 0.2525, 0.2416]], "relaxed_in": "r²SCAN", "before_relaxation": {"source": "a calculated one from the Alexandria database", "space_group": "C2/m", "cell": {"a": 10.867, "b": 6.228, "c": 6.803, "beta": 118.23}, "sites": [["Cs", "4i", 0.2183, 0, 0.6674], ["Li", "4i", 0.4165, 0, 0.2356], ["Cd", "2a", 0, 0, 0], ["F", "4i", 0.2386, 0, 0.1889], ["F", "8j", 0.0064, 0.2516, 0.2473]]}}, "values": {"formation_energy_eV_per_atom": -2.861, "energy_above_hull_meV_per_atom": 64, "cohesive_energy_eV_per_atom": 3.85, "band_gap_eV": 5.94, "gap_is_direct": true, "least_direct_gap_eV": 5.94, "density_g_per_cm3": 4.41, "volume_Å3_per_atom": 17.32, "magnetic_order": "none", "dimensions_of_bonding": 3, "is_polar": false, "nearest_neighbours_Å": {"Li–F": 1.77, "Cd–F": 2.24, "Cs–F": 3.09}, "neighbours": {"Cs": "10 F at 3.09 to 3.48 Å and 1 Li at 3.31 Å [2 more F at 3.79 Å]", "Li": "3 F at 1.77 Å [LiF₃ trigonal plane]", "Cd": "6 F at 2.24 Å [CdF₆ octahedron]", "F1": "1 Li at 1.77 Å, 1 Cd at 2.24 Å and 4 Cs (2 at 3.15, 1 at 3.21 and 1 at 3.48 Å)", "F2": "1 Li at 1.77 Å, 1 Cd at 2.24 Å and 3 Cs (1 at 3.09 and 2 at 3.12 Å)"}, "shortest_distances_of_other_pairs_Å": {"Li–Li": 2.99, "Li–Cd": 3.78, "Cs–Cd": 3.91}, "lowest_mixture_of_other_formulas": [{"formula": "Cs2CdF4", "space_group": "I4/mmm", "share_of_atoms": 0.636, "formation_energy_eV_per_atom": -2.783, "structure_is_by_analogy": true}, {"formula": "LiF", "space_group": "Fm-3m", "share_of_atoms": 0.364, "formation_energy_eV_per_atom": -3.171, "structure_is_from": "the Materials Project"}], "energy_above_that_mixture_meV_per_atom": 64}, "notes_on_the_results": {"notes": ["Through its 3 F, Li shares corners with 3 Cd. Through its 6 F, Cd shares corners with 6 Li. That count leaves out Cs.", "No moments survive from a start with parallel spins.", "The band gap is direct, at Γ."]}, "run_times": {"relaxation_and_ground_state": ["The learned potential PET-MAD, first guess at the structure, which DFT may not use (11 atoms): 15 s on 4 vCPUs (AMD EPYC).", "r²SCAN single point, 2 runs (11 atoms): 16 s (48 k-points, spin-polarised) and 17 s (196 k-points) on 4 vCPUs (Intel Xeon).", "r²SCAN relaxation (11 atoms, 48 k-points, 5 steps): 15 s on 4 vCPUs (Intel Xeon).", "r²SCAN single point with band energies, 2 runs (11 atoms, 48 k-points): 9 s (bands at 20 k-points) and 22 s (bands at 86 k-points) on 4 vCPUs (Intel Xeon).", "Together these used 6.3 vCPU-minutes."]}}